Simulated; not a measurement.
{"property": "formation energy and charge levels of a defect in a 2D semiconductor or insulator", "host": "monolayer MoS₂ (2H)", "formula": "MoS2", "defect": "Re on a site of Mo", "symbol": "Re_Mo", "series": ["Atoms on a site of Mo, in monolayer MoS₂, with what is put in changing", "Monolayers with Re on the site of a cation, with the host changing", "Re_Mo in monolayer MoS₂, with the biaxial strain changing"], "method": "Plane-wave PAW DFT in our DFT code, on a free-standing monolayer that repeats only in its plane, with no symmetry and no vibrations. r²SCAN+rVV10 made 56 rough relaxations in a cell of 48 sites at one k-point, from different sites, remade bonds, random moves and net spins, and from the lowest neutral shapes among 120 relaxations in the learned potential PET-MAD and in another. r²SCAN+rVV10 relaxed the lowest few at each charge in the main cell of 108 sites at Γ, and HSE06, which has no dispersion here, relaxed the lowest few of those, and each charge's shape at the next. r²SCAN+rVV10 also tried HSE06's lowest. rev-vdW-DF2 relaxed only r²SCAN+rVV10's lowest, or failing that HSE06's. Each of these three functionals has its own lattice, which is held. Forces were brought under 0.025 eV/Å. The charges from −2 to +2 were tried. The screened hybrid is a single point on HSE06's structure. It is r²SCAN with a share of exact exchange that follows the sheet's calculated screening, from 6% at short range to 100% at long range. Spin–orbit coupling is only in the values that name it, which are single points with any moment along the normal. Each listed charge's lowest state in the main cell was tested by our DFT code's search for lower electronic states. A charged cell is corrected to a lone defect by our own form of the dielectric-slab correction (after Komsa and others, Phys. Rev. X 4, 031044), with r²SCAN+rVV10's static polarisabilities and the far atoms' potentials. The large cell has 243 sites.", "lab_check_and_known_error": "This kind missed its lab check for levels, sites and ionisation energies, and passed it for the type of doping. The levels were measured by tunnelling in Mo and W dichalcogenides on substrates, while these sheets are free, and are themselves uncertain by 0.1 to 0.35 eV. With spin–orbit shifts added, HSE06's one-electron levels missed 21 measured depths by 0.30 eV on average (14% of the gap, against a mark of 10%), mostly by being shallower, and ordered 87% of clearly different pairs rightly. Its charge transition levels missed 12 by 0.29 eV (15%), the screened hybrid's by 0.27 (14%), and both ordered only 55% rightly. HSE06 had the measured type of doping in 24 of 26 cases, and the site, shape or spin in 10 of 14, some of them measured on thicker crystals, and two hosts' ionisation energies missed by 3% on average. Before doubtful measurements were set aside those were 25 of 29, 10 of 15 and, for three hosts, 6%. No formation energy was checked against a measurement. In r²SCAN+rVV10, and mostly in Mo and W dichalcogenides, a cell about twice as large moved formation energies and levels by 0.02 eV on average (under 1% of the mean energy or gap), though a shallow carrier's can move by 0.2. In that functional VASP repeated 49 formation energies to 0.02 eV on average (0.7% of their mean size), and 99 levels to under 0.01 eV (0.3% of the gap). In 59 cases from across this kind, a search with three times the starts found an HSE06 state that was over 0.1 eV lower (4% of a typical gap) at 10 of 195 charges, by up to 0.85 eV, though at none in a Mo or W dichalcogenide.", "definitions": "A defect counts as named while its guests stay near their sites and no other atom leaves its own by most of a bond. Other defects of the same atoms, such as swaps, weren't searched in full. Charge transition levels are thermodynamic, between the lowest shapes and spins found at each charge, and include the weakly screened energy of charging a sheet in vacuum. Of the band gaps, only the screened hybrid's and G₀W₀'s have that energy too, so a level just beyond another method's edge (a negative depth) can be inside a free sheet's gap. The screened hybrid's depths can be a few tenths of an eV too large, as its gap is mostly wider than G₀W₀'s and lacks spin–orbit coupling. A substrate or a dielectric would narrow the gap, and make donors and acceptors shallower. A carrier spreads over the cell if its mean weight on the outer half of the atoms is over 60% of that on all. A charge that is only such a carrier isn't counted, and a method that doesn't hold a charge has no value for its levels. A defect that is positive at mid-gap acts as a donor, and one that is negative as an acceptor, while a neutral one may still be a deep trap. There two charges are given where a level lies within 0.1 eV, and a neutral defect's spread carrier counts as given up. The screening length is 2π times the in-plane polarisability. One-electron levels are Kohn–Sham eigenvalues above that method's valence band, aligned by the far atoms with no charge correction. They're among the ten bands on either side of the last filled one, less those that spread over the cell. Without spin or spin–orbit coupling each holds two electrons. HSE06's solid reservoirs have r²SCAN+rVV10's cells, which are scaled to its own minimum unless they hold layers, chains or molecules. In a limit that is rich in one of the host's elements, the monolayer sets the other's, and no further compound is considered. A method in which the monolayer is unstable against its elements has no such limits. Heights count from the bent sheet, and nearest atoms are in Å from the defect's middle, with z along the normal. Moments are Hirshfeld's. A small v is a vacancy.", "notes": ["HSE06 suits metals poorly, so its formation energies that rest on metallic Re are less sure, though the levels don't rest on that. In HSE06, r²SCAN+rVV10 and rev-vdW-DF2 that metal has a cohesion of about 6.8, 8.0 and 8.1 eV an atom.", "Re_Mo(0) has its Re 0.00 Å from the site in r²SCAN+rVV10, from which rev-vdW-DF2 starts, against HSE06's 0.13.", "At the charge +2, r²SCAN+rVV10 didn't hold a further hole at the defect.", "At the charge -2, r²SCAN+rVV10 didn't hold a further electron at the defect.", "In the screened hybrid the charge -1 is stable over less than 0.15 eV, which is within the method's error."], "host_values": {"lattice_constants_Å": {"HSE06": [3.15], "r²SCAN+rVV10": [3.172], "rev-vdW-DF2": [3.17]}, "bonds_in_HSE06_Å": {"Mo–S": [2.39]}, "band_gap_eV": {"HSE06": 2.22, "screened hybrid": 2.75, "r²SCAN+rVV10": 1.77, "rev-vdW-DF2": 1.73, "r²SCAN+rVV10 with spin–orbit coupling": 1.73, "G₀W₀ from r²SCAN, on HSE06's structure": 2.49}, "valence_band_from_the_vacuum_eV": {"HSE06": -6.38, "screened hybrid": -6.66, "r²SCAN+rVV10": -6.16, "rev-vdW-DF2": -6.16, "r²SCAN+rVV10 with spin–orbit coupling": -6.12}, "static_screening_length_in_r²SCAN+rVV10_Å": 42.2, "formation_energy_eV_per_formula_unit": {"HSE06": -2.92, "r²SCAN+rVV10": -2.78, "rev-vdW-DF2": -2.68}}, "formation_energy_when_neutral_eV": {"caution": "Some of these results are doubtful; see the notes after them.", "from hcp Re and bcc Mo": {"HSE06": 1.9, "r²SCAN+rVV10": 1.94, "rev-vdW-DF2": 1.92, "r²SCAN+rVV10 in the large cell": 2.0}, "on the two limits": "They are lower bounds, since a guest's own compounds with the host's elements may form first, which can raise them by several eV.", "Mo-rich, with Re from hcp Re": {"HSE06": 1.9, "r²SCAN+rVV10": 1.94, "rev-vdW-DF2": 1.92}, "S-rich, with Re from hcp Re": {"HSE06": -1.02, "r²SCAN+rVV10": -0.84, "rev-vdW-DF2": -0.76}, "notes_on_the_results": {"caution": ["The defect overlaps its images, so this value depends on the cell's size. In r²SCAN+rVV10 it moves by +0.14 eV from Γ to the zone's boundary."]}}, "charge_with_the_Fermi_level_at_mid_gap": {"HSE06": "+1", "screened hybrid": "+1", "r²SCAN+rVV10": "+1", "rev-vdW-DF2": "+1"}, "charges_stable_within_the_gap": {"HSE06": [1, 0], "screened hybrid": [1, 0, -1]}, "charge_transition_levels": [{"transition": "(+1/0)", "caution": "Some of these results are doubtful; see the notes after them.", "from_the_vacuum_eV": {"HSE06": -4.82, "screened hybrid": -4.82, "r²SCAN+rVV10": -4.92, "rev-vdW-DF2": -4.93, "r²SCAN+rVV10 with spin–orbit coupling": -4.93, "r²SCAN+rVV10 in the large cell": -4.86}, "above_the_valence_band_eV": {"HSE06": 1.55, "screened hybrid": 1.84, "r²SCAN+rVV10": 1.24, "rev-vdW-DF2": 1.23, "r²SCAN+rVV10 with spin–orbit coupling": 1.2, "r²SCAN+rVV10 in the large cell": 1.3}, "below_the_conduction_band_eV": {"HSE06": 0.67, "screened hybrid": 0.91, "r²SCAN+rVV10": 0.53, "rev-vdW-DF2": 0.5, "r²SCAN+rVV10 with spin–orbit coupling": 0.53, "r²SCAN+rVV10 in the large cell": 0.47}, "notes_on_the_results": {"caution": ["The defect overlaps its images, so this value depends on the cell's size. In r²SCAN+rVV10 it moves by +0.13 eV from Γ to the zone's boundary."]}}, {"transition": "(0/-1)", "caution": "Some of these results are doubtful; see the notes after them.", "from_the_vacuum_eV": {"HSE06": -3.97, "screened hybrid": -3.97, "r²SCAN+rVV10": -4.05, "rev-vdW-DF2": -4.13, "r²SCAN+rVV10 with spin–orbit coupling": -4.07, "r²SCAN+rVV10 in the large cell": -4.08}, "above_the_valence_band_eV": {"HSE06": 2.4, "screened hybrid": 2.69, "r²SCAN+rVV10": 2.11, "rev-vdW-DF2": 2.03, "r²SCAN+rVV10 with spin–orbit coupling": 2.06, "r²SCAN+rVV10 in the large cell": 2.08}, "below_the_conduction_band_eV": {"HSE06": -0.18, "screened hybrid": 0.06, "r²SCAN+rVV10": -0.34, "rev-vdW-DF2": -0.3, "r²SCAN+rVV10 with spin–orbit coupling": -0.33, "r²SCAN+rVV10 in the large cell": -0.31}, "notes_on_the_results": {"caution": ["At the charge -1 the carrier is lower when spread over the cell in r²SCAN+rVV10, where a higher state that holds it is counted."]}}], "agreement_of_the_methods": "HSE06, r²SCAN+rVV10 and rev-vdW-DF2 agree on the sign of the formation energy from the elements, and span 0.04 eV, or 2% of the largest. HSE06, screened hybrid, r²SCAN+rVV10 and rev-vdW-DF2 agree on its charge at mid-gap. From the vacuum, the 4 functionals' (+1/0) levels span 0.11 eV, or 5% of HSE06's gap. From the vacuum, the 4 functionals' (0/-1) levels span 0.16 eV, or 7% of HSE06's gap.", "states": [{"charge": 1, "method": "HSE06", "net_spin_μB": 0, "structure": "One Re lies on a site of Mo, with 6 S at 2.37 Å and 6 Mo at 3.14 Å.", "Bader_charges_e": ["Re +1.04"], "one_electron_levels_in_the_gap_eV": {"HSE06": ["2.06: empty, 69% on Mo, 19% on S, 12% on Re"], "r²SCAN+rVV10 with spin–orbit coupling": ["1.55 (×2): empty"]}, "charge_correction_eV": 0.76, "nearest_atoms": ["Re 0.00 0.00 0.00", "S -1.56 -0.90 1.54", "S 0.00 1.80 1.54", "S 0.00 1.80 -1.54", "S 1.56 -0.90 1.54", "S 1.56 -0.90 -1.54", "S -1.56 -0.90 -1.54", "Mo -1.58 2.72 0.00", "Mo 1.57 -2.73 0.00", "Mo 1.58 2.72 0.00", "Mo -3.14 0.00 0.00", "Mo -1.57 -2.72 0.00", "Mo 3.14 0.00 0.00"]}, {"charge": 0, "method": "HSE06", "net_spin_μB": 1, "structure": "One Re lies 0.13 Å sideways from a site of Mo, with 6 S at 2.35 (×2) and 2.39 (×4) Å and 6 Mo at 3.05 (×2), 3.13 (×2) and 3.32 (×2) Å.", "largest_moments_μB": ["Re 0.45", "Mo 0.17", "Mo 0.16", "Mo 0.07"], "Bader_charges_e": ["Re +1.05"], "one_electron_levels_in_the_gap_eV": {"HSE06": ["1.42: up, filled, 44% on Mo, 31% on S, 26% on Re"], "r²SCAN+rVV10 with spin–orbit coupling": ["1.51: filled"]}, "nearest_atoms": ["Re 0.00 0.00 0.00", "S 1.52 -1.04 1.51", "S -1.52 -1.04 1.51", "S 1.52 -1.04 -1.51", "S -1.52 -1.04 -1.52", "S 0.00 1.74 1.57", "S 0.00 1.74 -1.57", "Mo -1.57 2.62 0.00", "Mo 1.57 2.62 0.00", "Mo 3.13 -0.13 0.00", "Mo -3.13 -0.13 0.00", "Mo 1.57 -2.92 0.00", "Mo -1.57 -2.92 0.00"], "next_states_found": [{"net_spin_μB": 1, "structure": "One Re lies on a site of Mo, with 6 S at 2.37 Å and 6 Mo at 3.16 Å."}]}, {"charge": -1, "method": "HSE06", "net_spin_μB": 0, "structure": "One Re lies 0.27 Å sideways from a site of Mo, with 6 S at 2.32 (×2) and 2.40 (×4) Å and 6 Mo at 2.94 (×2), 3.12 (×2) and 3.49 (×2) Å.", "Bader_charges_e": ["Re +1.00"], "one_electron_levels_in_the_gap_eV": {"HSE06": ["0.16: filled, 59% on Mo, 31% on S, 10% on Re", "1.54: filled, 41% on Mo, 31% on S, 28% on Re"], "r²SCAN+rVV10 with spin–orbit coupling": ["1.52 (×2): filled"]}, "charge_correction_eV": 0.76, "nearest_atoms": ["Re 0.00 0.00 0.00", "S 1.47 -1.19 -1.48", "S -1.47 -1.19 1.48", "S -1.47 -1.19 -1.48", "S 1.47 -1.19 1.48", "S 0.00 1.67 1.62", "S 0.00 1.67 -1.62", "Mo 1.54 2.51 0.00", "Mo -1.55 2.51 0.00", "Mo 3.11 -0.27 0.00", "Mo -3.11 -0.27 0.00", "Mo -1.57 -3.12 0.00", "Mo 1.57 -3.12 0.00"]}], "run_times": ["r²SCAN+rVV10 single point in our DFT code (48 atoms): 16 s on 4 vCPUs (AMD EPYC).", "r²SCAN+rVV10 rough relaxations of the search, up to eight in turn, in our DFT code, 15 runs (48 atoms): 26 to 1,204 s each on 4 vCPUs (AMD EPYC, Intel Xeon).", "relaxations with a learned potential, and not DFT (48 atoms): 6 s on one shared H100.", "relaxations with the learned potential PET-MAD, and not DFT (48 atoms): 189 s on 16 vCPUs (AMD EPYC).", "r²SCAN+rVV10 single point in our DFT code, 5 runs (108 atoms): 24 to 56 s each on 16 vCPUs (AMD EPYC).", "r²SCAN+rVV10 relaxation in our DFT code, 7 runs (108 atoms): 31 to 224 s each on 16 vCPUs (AMD EPYC, Intel Xeon).", "HSE06 single point in our DFT code (108 atoms): 13 s on one H200.", "HSE06 relaxation in our DFT code, 6 runs (108 atoms): 12 to 23 s each on one H200.", "HSE06 relaxation in our DFT code (108 atoms): 21 s on one H100.", "HSE06 search for a lower electronic state in our DFT code, 2 runs (108 atoms): 28 to 44 s each on one H200.", "r²SCAN+rVV10 search for a lower electronic state in our DFT code, 3 runs (108 atoms): 111 to 248 s each on 16 vCPUs (AMD EPYC).", "screened hybrid single point in our DFT code (108 atoms): 22 s on one H200.", "screened hybrid single point with a search for a lower electronic state in our DFT code, 3 runs (108 atoms): 27 to 66 s each on one H200.", "rev-vdW-DF2 single point in our DFT code (108 atoms): 21 s on 16 vCPUs (AMD EPYC).", "rev-vdW-DF2 relaxation with a search for a lower electronic state in our DFT code, 3 runs (108 atoms): 39 to 97 s each on 16 vCPUs (AMD EPYC).", "r²SCAN+rVV10 spin–orbit single point in our DFT code (108 atoms): 10 s on one H200.", "r²SCAN+rVV10 spin–orbit single point with a search for a lower electronic state in our DFT code, 2 runs (108 atoms): 17 to 24 s each on one H200.", "r²SCAN+rVV10 single point in our DFT code (243 atoms): 14 s on one H200.", "r²SCAN+rVV10 relaxation in our DFT code, 3 runs (243 atoms): 16 to 23 s each on one H200.", "HSE06 search for a lower electronic state in our DFT code (108 atoms): 128 s on one H100.", "r²SCAN+rVV10 spin–orbit single point with a search for a lower electronic state in our DFT code (108 atoms): 19 s on one H100."]}